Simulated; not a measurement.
{"formula": "CsBaCr3F12", "space_group": "C2/c", "property": "electric field gradients and quadrupole couplings", "method": {"name": "r²SCAN+U (U = 1 eV on Cr)", "program": "dft", "known_error": "In our tests on 74 crystals, none a known magnet or with a U, 83 quadrupole couplings lay typically 10% from the measured ones, but small ones can be far off, and in four salts with nearly degenerate d orbitals Fe's Mössbauer splittings were mostly 1.6 to 3 times too large."}, "notes": ["The gradients are for atoms at rest. Vzz is the tensor's principal value of largest size. A coupling is the size of eQVzz/h, for the isotope's tabulated quadrupole moment Q (Stone, IAEA, INDC(NDS)-0833, 2021). A site's number counts its element's sites in the structure's order.", "The gradients are those of the magnetic state, whose order, uneven filling of the orbitals or slight distortion can give a site a gradient or an asymmetry that the structure's symmetry forbids. Where it makes a site's atoms differ, the largest is given. An NQR line leaves out the hyperfine field of that order, which would split it.", "The remaining notes are on the crystal's structure and ground state.", "In our tests on five chlorides and bromides, the gap in r²SCAN with a U was up to 1.5 eV too narrow. We have tested no fluoride, whose gap may be several eV too narrow.", "r²SCAN+U can choose the wrong magnetic order, or give one to a crystal that really has none."], "caution": "The crystal's structure or ground state is in some doubt; see the notes after the results.", "values": {"sites": {"Cs": {"Vzz_1e21_V_per_m2": 3.4, "asymmetry": 0.58, "isotope": "133Cs", "quadrupole_coupling_size_MHz": 0.282, "highest_NQR_line_MHz": 0.058}, "Ba": {"Vzz_1e21_V_per_m2": -10.7, "asymmetry": 0.27, "Vzz_axis": "at 35° to its shortest bond (to F)", "isotope": "137Ba", "quadrupole_coupling_size_MHz": 61.1, "highest_NQR_line_MHz": 30.9}, "Cr1": {"Vzz_1e21_V_per_m2": -5.16, "asymmetry": 0.17, "isotope": "53Cr", "quadrupole_coupling_size_MHz": 18.7, "highest_NQR_line_MHz": 9.41}, "Cr2": {"Vzz_1e21_V_per_m2": -5.69, "asymmetry": 0.13, "isotope": "53Cr", "quadrupole_coupling_size_MHz": 20.7, "highest_NQR_line_MHz": 10.4}, "Cr3": {"Vzz_1e21_V_per_m2": -6.12, "asymmetry": 0.04, "isotope": "53Cr", "quadrupole_coupling_size_MHz": 22.2, "highest_NQR_line_MHz": 11.1}, "F1": {"Vzz_1e21_V_per_m2": 11.7, "asymmetry": 0.33}, "F2": {"Vzz_1e21_V_per_m2": 11.5, "asymmetry": 0.42}, "F3": {"Vzz_1e21_V_per_m2": 8.19, "asymmetry": 0.17}, "F4": {"Vzz_1e21_V_per_m2": 7.61, "asymmetry": 0.33}, "F5": {"Vzz_1e21_V_per_m2": 10.6, "asymmetry": 0.46}, "F6": {"Vzz_1e21_V_per_m2": 12.0, "asymmetry": 0.3}, "F7": {"Vzz_1e21_V_per_m2": 11.9, "asymmetry": 0.31}, "F8": {"Vzz_1e21_V_per_m2": 8.69, "asymmetry": 0.28}, "F9": {"Vzz_1e21_V_per_m2": 8.77, "asymmetry": 0.27}, "F10": {"Vzz_1e21_V_per_m2": 8.17, "asymmetry": 0.4}, "F11": {"Vzz_1e21_V_per_m2": 11.6, "asymmetry": 0.34}, "F12": {"Vzz_1e21_V_per_m2": 10.6, "asymmetry": 0.45}, "F13": {"Vzz_1e21_V_per_m2": 7.59, "asymmetry": 0.14}}}, "structure": {"cell": {"a": 17.181, "b": 9.883, "c": 14.988, "beta": 124.3}, "sites": [["Cs", "8f", 0.113, 0.1099, 0.4645], ["Ba", "8f", 0.1295, 0.3703, 0.0011], ["Cr", "8f", 0.0935, 0.1836, 0.7268], ["Cr", "8f", 0.0986, 0.4471, 0.2364], ["Cr", "8f", 0.2219, 0.1319, 0.2701], ["F", "4e", 0, 0.3901, 0.25], ["F", "4e", 0, 0.8765, 0.25], ["F", "8f", 0.0031, 0.1655, 0.5784], ["F", "8f", 0.0199, 0.4126, 0.0863], ["F", "8f", 0.0496, 0.3694, 0.7053], ["F", "8f", 0.1247, 0.0034, 0.2356], ["F", "8f", 0.1396, 0.2635, 0.2684], ["F", "8f", 0.1702, 0.1561, 0.1235], ["F", "8f", 0.1741, 0.4925, 0.3824], ["F", "8f", 0.1786, 0.2022, 0.8791], ["F", "8f", 0.1837, 0.2342, 0.6957], ["F", "8f", 0.197, 0.4861, 0.2155], ["F", "8f", 0.2237, 0.3939, 0.5817]], "relaxed_in": "r²SCAN+U (U = 1 eV on Cr)", "starting_structure": "a measured one from the Crystallography Open Database"}, "ground_state": {"method": "r²SCAN+U", "program": "dft", "energy_above_hull_meV_per_atom": 1, "magnetic_order": "ferrimagnetic", "kind_of_order_is_decided_in_this_method": false}, "notes_on_the_results": {"notes": ["The remaining notes are on the crystal's structure and ground state.", "The magnetic order is undecided, since the lowest states are too close to rank with confidence. Its opposed Cr moments are equal, as in an antiferromagnet, and it counts as ferrimagnetic only because no symmetry relates their sites.", "In its magnetic order, a distortion shifts atoms by up to 0.01 Å, which is averaged out in the structure that is given."]}, "run_times": {"this_property": ["r²SCAN+U single point with electric field gradients (68 atoms, 48 k-points, spin-polarised): 5.8 min on 16 vCPUs (AMD EPYC)."]}}